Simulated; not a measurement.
{"formula": "SiB6", "space_group": "Pm-3m", "property": "the elastic constants, and the bulk, shear and Young's moduli", "method": {"name": "small strains, starting from the crystal as relaxed in r²SCAN", "program": "VASP 6.6.1", "run_in": "r²SCAN", "as_run": ["VASP strained the relaxed crystal, in r²SCAN."], "by_quantity": ["elastic constant C₁₁, elastic constant C₁₂, elastic constant C₁₃, elastic constant C₃₃, elastic constant C₄₄, elastic constant C₆₆: r²SCAN; from a calculation that gave no moduli"], "in_general": "The cell is strained slightly along each independent direction, its atoms are relaxed, and the elastic constants are read from the stresses, in the ground state's own method and magnetic order. The moduli are Hill's means for a dense polycrystal at 0 K. They say how a perfect crystal gives at first, and nothing of when it yields or breaks. Our DFT code, VASP or ABINIT gives the forces and stresses, and our own scripts fit the constants to them. Outside our DFT code they also relax the atoms, and they correct VASP's stress for its cutoff."}, "notes": ["VASP strained the relaxed crystal, in r²SCAN."], "caution": "Some of these results are doubtful; see the notes after them.", "values": {"bulk_modulus_in_GPa": null, "shear_modulus_in_GPa": null, "Young's_modulus_in_GPa": null}, "structure": {"cell": {"a": 4.128}, "sites": [["Si", "1a", 0, 0, 0], ["B", "6f", 0.2001, 0.5, 0.5]], "relaxed_in": "r²SCAN", "starting_structure": "a calculated one from the Materials Project"}, "notes_on_the_results": {"notes": ["Elastic constants in GPa (atoms relaxed under strains of about 1%): C₁₁ = 417, C₁₂ = 22.8, C₄₄ = −13.3.", "The crystal is mechanically unstable, and has no moduli: the strain ε₆ lowers its energy."], "on_the_method": {"caveats": ["The crystal is mechanically unstable, and has no moduli: the strain ε₆ lowers its energy.", "This cubic structure comes from an early report, and calculations find it mechanically unstable. Real SiB₆ is a far larger, disordered orthorhombic crystal."]}}, "run_times": {"this_calculation": ["The learned potential PET-OMat, finite-difference Hessian to precondition DFT's relaxation, 2 runs (7 atoms): 9 to 10 s each on 4 vCPUs (AMD EPYC).", "VASP, r²SCAN relaxation in a fixed cell for the elastic constants, 2 runs (7 atoms, 16×16×16 k-mesh, 3 steps): 3.7 to 4.3 min each on 16 vCPUs.", "Together these used 2.1 vCPU-hours."]}}